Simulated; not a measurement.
{"formula": "Cs4CaZn3F12", "space_group": "R-3m", "property": "refractive index and optical absorption", "method": {"name": "r²SCAN by independent particles, moved to HSE06's gap, without excitons, local fields, phonons or spin–orbit coupling", "program": "dft", "known_error": "In our tests on 54 crystals with direct gaps over 1.2 eV, it missed the refractive index measured below the gap by 3% on average, while Abbe numbers were about a quarter too high, and absorption near the edge was often only half the measured."}, "notes": ["The onsets rest on HSE06's gap, which is too narrow in such halides, and leave out excitons, which lower a real edge and so take back part of that error. In our tests on five, that gap lay from 1.5 eV under the measured edge of absorption to 0.3 above it.", "The remaining notes are on the crystal's structure and ground state.", "The gap of a halide in r²SCAN is typically 25 to 35% too narrow, by our tests."], "values": {"refractive_index_at_long_wavelengths": 1.52, "electronic_permittivity": 2.31, "refractive_index_at_589_nm": 1.53, "birefringence_at_long_wavelengths": 0.003, "birefringence_at_589_nm": 0.003, "abbe_number": 91, "onset_of_direct_absorption_at_1_per_μm_eV": 8.67, "onset_above_band_gap_eV": 1.01, "onset_of_direct_absorption_at_10_per_μm_eV": 9.15, "direct_absorption_at_589_nm_per_μm": 0, "efficiency_of_an_ideal_solar_cell_0.5_μm_thick_by_direct_absorption_percent": 0.0}, "structure": {"cell": {"a": 6.254, "c": 30.236}, "sites": [["Cs", "6c", 0, 0, 0.1312], ["Cs", "6c", 0, 0, 0.284], ["Ca", "3a", 0, 0, 0], ["Zn", "3b", 0, 0, 0.5], ["Zn", "6c", 0, 0, 0.4087], ["F", "18h", 0.1423, 0.8577, 0.4562], ["F", "18h", 0.1595, 0.8405, 0.625]], "relaxed_in": "r²SCAN", "starting_structure": "a guess, made by putting other elements into another crystal's structure, and relaxing or resizing it with learned potentials"}, "ground_state": {"method": "r²SCAN", "program": "dft", "energy_above_hull_meV_per_atom": 0, "magnetic_order": "none"}, "notes_on_the_results": {"notes": ["Every transition is moved up by 1.59 eV, which makes the least direct gap 7.67 eV, as in HSE06. That is also its band gap, to within 0.02 eV.", "The transition across r²SCAN's least direct gap, at Γ, is forbidden or nearly so: its Kane energy 2|p|²/m is under 0.01 eV. The first transition at that point whose mean Kane energy is 1 eV or more lies 1.03 eV higher.", "Direct absorption that is under 1 per μm, but can still matter in a thick piece, begins at the least direct gap of 7.67 eV.", "The polarisations' onsets lie close together: their spread, from where one reaches 1 per μm to where all do, is 0.07 eV.", "Up to 15 eV, the mean ε₂, smoothed by 0.1 eV, has peaks of 2.0 at 10.5 eV, 2.1 at 11.9 eV, 2.0 at 13.2 eV and 2.0 at 14.3 eV."]}, "run_times": {"this_property": ["HSE06 single point with band energies (20 atoms, 25 k-points, bands at 3 k-points): 29 s on 16 vCPUs (Intel Xeon).", "r²SCAN single point with independent-particle optics (20 atoms, 49 k-points, 162 bands, k·p interpolation between the k-points): 56 s on 4 vCPUs (Intel Xeon).", "r²SCAN single point with independent-particle optics (20 atoms, 49 k-points, 1 k-point for the optics, 51 empty bands): 17 s on 4 vCPUs (Intel Xeon).", "Together these used 13 vCPU-minutes."]}}